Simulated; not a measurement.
{"formula": "MgRh6Ge3P", "space_group": "P-6m2", "property": "orbital make-up of the electronic states", "method": {"name": "r²SCAN, with Löwdin's projections of the states", "program": "our DFT code", "known_error": "In our tests on 61 crystals, our DFT code and VASP agreed within 0.05 eV on a centre and 1 point on a share nine times in ten, but another choice of orbitals often changes a share by 10 to 60% of itself, and typically moves a centre by 0.1 eV, or by 0.3 for an early metal's d and 0.7 for a metal's p."}, "notes": ["Our DFT code projects the states on free atoms' orbitals, made orthogonal by Löwdin's method, and our own script averages over energy, so counts and shares are approximate.", "A shell's centre is the mean energy of the middle 80% of its filled states, over all its element's atoms, and its marks are the means around their 10% and 90% points. Its count includes its share of the bonds, so a formally empty shell has one too.", "Energies are from the Fermi level, and states are counted down to −12 eV, or −17 for Ge 4s, Ge 4p and P 3p. A shell may have gaps between its marks, so its centre is a mean and needn't be a level. Weight in a distant band can pull a mark far out, and the centre too.", "Densities of states are of both spins, and are converged to about 5%, except beside narrow peaks and in dips. Those at the Fermi level are averaged over about 0.1 eV, so beside a steep edge they take in its tail.", "The rest of the states lies in shells that aren't named, such as most elements' outer s, or in no orbital, as between the atoms. Most metals' empty p shells aren't projected on, so their neighbours' counts and shares take in part of that weight."], "structure": {"cell": {"a": 7.12, "c": 3.681}, "sites": [["Mg", "1a", 0, 0, 0], ["Rh", "3j", 0.5303, 0.4697, 0], ["Rh", "3k", 0.201, 0.799, 0.5], ["Ge", "3k", 0.8073, 0.1927, 0.5], ["P", "1c", "1/3", "2/3", 0]], "relaxed_in": "r²SCAN", "starting_structure": "a calculated one, made by putting other elements into a structure from the Materials Project or the Crystallography Open Database and relaxing it with the learned potential PET-OMat"}, "values": {"filled_shells": {"Rh 4d": {"electrons_per_atom": 8.4, "centre_eV": -2.79, "lower_mark_eV": -5.4, "upper_mark_eV": -1.0}, "Ge 4s": {"electrons_per_atom": 1.4, "centre_eV": -9.42, "lower_mark_eV": -11.1, "upper_mark_eV": -4.2}, "Ge 4p": {"electrons_per_atom": 2.8, "centre_eV": -4.04, "lower_mark_eV": -6.7, "upper_mark_eV": -1.3}, "P 3p": {"electrons_per_atom": 3.3, "centre_eV": -5.8, "lower_mark_eV": -6.9, "upper_mark_eV": -2.3}}, "states_at_the_fermi_level_per_eV_per_atom": 0.38, "mean_states_per_eV_per_atom_in_ranges_from_the_fermi_level": {"−1.5 to 0 eV": 0.84, "−0.3 to 0 eV": 0.44, "0 to 0.3 eV": 0.34, "0 to 1.5 eV": 0.31}, "shares_at_the_fermi_level_percent": {"Rh 4d": 71, "Ge 4p": 13, "P 3p": 3, "Ge 4s": 3, "the rest": 10}, "states_at_the_fermi_level_per_eV_per_atom_of_its_element": {"Rh 4d": 0.5, "Ge 4s": 0.038, "Ge 4p": 0.18, "P 3p": 0.14}}, "ground_state": {"method": "r²SCAN", "program": "our DFT code", "energy_above_hull_meV_per_atom": 26, "magnetic_order": "none"}, "notes_on_the_results": {"notes": ["Within 1.5 eV of the Fermi level the density of states, per eV and atom and averaged over about 0.1 eV, is highest (1.84) at the lower end of that range. Within 1.5 eV of the Fermi level it is lowest (0.23) at +1.35 eV."]}, "run_times": {"this_property": ["Our DFT code, r²SCAN single point with density of states (11 atoms, 360 k-points, 2,178-point k-mesh for the density of states): 35 s on 16 vCPUs (AMD EPYC)."]}}